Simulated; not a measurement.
{"material": "perovskite SrTiO₃ with 4 Ca for Sr in 8 formula units, with its cations in a quasi-random order, as a (001) film clamped to the lattice of SrVO₃", "wanted": "its permittivity, soft modes and gap, as a capacitor's dielectric", "series": ["perovskite SrTiO₃ with 4 M for Sr in 8 formula units, with its cations in a quasi-random order, as a (001) film clamped to the lattice of SrVO₃: M changes", "perovskite SrTiO₃ with 4 Ca for Sr in 8 formula units, with its cations in a quasi-random order, as a (001) film clamped to the lattice of an electrode: the electrode changes"], "method": "Plane-wave PAW DFT in VASP 6.6.1 (a patched build, r10), at 0 K and without spin, in a neutral periodic cell, Sr₄Ca₄Ti₈O₂₄. It has a cutoff of 600 eV, mostly the GW potentials, a correction for Pulay stress, and 8 k-points, moved a quarter of a step off Γ. Its cations' order is the one in that cell whose pair correlations are nearest to a random alloy's. The learned potential PET-MAD searched for distortions from 33 shaken starts, and PBEsol relaxed its lowest 3 minima and went on from the lowest. As the cell repeats, its added Ca atoms form an endless network of sites under 4 Å apart. Each functional relaxed the atoms and the lattice itself, and went on downhill wherever a vibration at Γ was unstable, alone or with a strain, whose stiffness was taken from the learned potential. So only distortions with this cell's period were tried. The film is a bulk cell with no surfaces, which can stretch and shear out of its plane. Its strain is counted from the stress-free cell's lattice in the same functional, made cubic at its own volume, and is positive in tension. The electrode gives only its lattice, which is relaxed in that functional without spin. The misfit is between the two crystals' lattices, each averaged to its ideal phase's symmetry. Force constants are by central differences: along all 117 directions in PBEsol, and along the soft and polar ones (17 in r²SCAN+rVV10 and 18 in the LDA) in the others, with PBEsol's between the rest. Optical permittivities and Born charges are by perturbation theory, which VASP doesn't have for meta-GGAs. So each permittivity that is labelled r²SCAN+rVV10 has that functional's structure and forces, but PBEsol's optical part and Born charges on that structure. For fields of 1 MV/cm, the atoms are relaxed at fixed strain under the field's forces on their zero-field Born charges, with the symmetry that the field leaves. Gaps are on a finer mesh through Γ. A hybrid's is for the r²SCAN+rVV10 structure, as PBEsol's gap there plus the hybrid's change from it on a coarse mesh. The dielectric-dependent hybrid is PBE0 with its share of exact exchange set to 1 over PBEsol's mean optical permittivity there.", "definitions": "Permittivities are relative and at fixed strain, for one domain with classical ions at 0 K, and have no part from moving walls, hopping defects or carriers. a, b and c are the conventional axes of the ideal perovskite structure, as this cell deforms them. Where it shears them, values along a, b and c are along the three perpendicular directions that lie nearest to them. A mean is a third of the trace. A numerical range is for every force constant being 0.1 eV/Å² stiffer or softer, and a permittivity is given as over a value where a direction that carries a dipole is too flat to resolve. The permittivity between two fields is the change in electric displacement over the change in field, each applied to the relaxed cell. An axis's soft mode is the lowest transverse vibration that gives at least a tenth of the ions' permittivity along it, or else the one that gives most. Where several give about a tenth, a slight change in the forces can change which that is. Even with no strain, a film's plane can split equal vibrations, and so their share. A negative frequency is an imaginary one. A polar distortion is one that allows a polarisation which the ions on their ideal sites wouldn't, and may be only a dopant's off-centring. Shifts are from the nearest ideal sites, less the anions' mean shift. Their polarisation has no part from the electrons, and includes that of the atoms that move around a dopant or vacancy, which isn't ferroelectricity. Space groups hold within 0.012 Å, and coordinations are Hoppe's effective ones. A cell's framework is the bonds of the cations on Ti's sites, up to 1.3 times each one's mean length. The cell counts as its phase while it keeps most of the ideal framework's bonds, gains few others, and keeps roughly its shape, so it may be tilted, distorted, or rebuilt around a dopant.", "known_errors": ["Against measurements, where the first method is judged by marks that were set beforehand. In these checks alone, a cell with any polar distortion counts as having a 1/ε of 0, since none of the measured crystals is ferroelectric.", "1/ε of titanates and KTaO₃ at room temperature, in r²SCAN+rVV10, PBEsol and the LDA: 5 values are off by a mean 46%, 61% and 32%, or with signs −43%, −61% and −12% (mark 20%). That misses. Scored again afterwards, with each polar cell's own permittivity: 5 values are off by a mean 36%, 42% and 32%, or with signs −33%, −41% and −12%.", "1/ε of rutile, titanates and BaZrO₃ under 50 K, in r²SCAN+rVV10, PBEsol and the LDA: 6 values are off by a mean 32%, 49% and 31%, or with signs −27%, −49% and −2.7% (mark 20%). That misses.", "1/ε between undoped oxides or their axes, in r²SCAN+rVV10, PBEsol and the LDA: 20 changes are off by 23%, 24% and 26% of their mean size (mark 50%); the sign is right in 20, 20 and 20 of 20 (mark 80%). That passes. Scored again afterwards, with each polar cell's own permittivity: 20 changes are off by 24%, 26% and 26% of their mean size; the sign is right in 20, 19 and 20 of 20.", "1/ε with doping or alloying, in rutile, perovskites and MgO, where Al in rutile has only a sign, in r²SCAN+rVV10, PBEsol and the LDA: 7 changes are off by 132%, 122% and 136% of their mean size (mark 50%); the sign is right in 8, 5 and 7 of 10 (mark 80%). That misses. Scored again afterwards, with each polar cell's own permittivity: 7 changes are off by 62%, 72% and 63% of their mean size; the sign is right in 8, 6 and 7 of 10.", "Whether a crystal, alloy or strained film is ferroelectric when cold, in r²SCAN+rVV10, PBEsol and the LDA: it's right in 17, 15 and 17 of 19 (mark 80%). That passes.", "Anatase's soft mode under strain, with no measurement on strained rutile, in r²SCAN+rVV10, PBEsol and the LDA: 3 changes are off by 113%, 121% and 62% of their mean size (mark 50%); the sign is right in 3, 3 and 3 of 3 (mark 100%). That misses.", "SrTiO₃'s permittivity between ±1 MV/cm at room temperature, from a fit that is probably extrapolated, and which of two directions in rutile a field lowers more, in r²SCAN+rVV10, PBEsol and the LDA: 1 value is off by 39%, 54% and 17%, or with signs 39%, 54% and 17% (mark 30%); the sign is right in 1, 1 and 1 of 1 (mark 100%). That misses.", "Undoped oxides' soft modes at room temperature, in r²SCAN+rVV10, PBEsol and the LDA: 11 values are off by a mean 17%, 27% and 15%, or with signs −14%, −27% and −9% (mark 15%). That misses.", "Lattice constants from rutile to RuO₂, IrO₂ and SnO₂, in r²SCAN+rVV10, PBEsol and the LDA: 6 changes are off by 10%, 17% and 16% of their mean size (mark 20%); the sign is right in 6, 6 and 6 of 6 (mark 100%). That passes.", "Undoped oxides' lattice constants at room temperature, in r²SCAN+rVV10, PBEsol and the LDA: 12 values are off by a mean 0.2%, 0.3% and 1.2%, or with signs −0.2%, −0.3% and −1.2% (mark 0.5%). That passes.", "Undoped oxides' optical permittivity, which for the first method is PBEsol's on its structure, in r²SCAN+rVV10, PBEsol and the LDA: 7 values are off by a mean 15%, 16% and 15%, or with signs 15%, 16% and 15% (mark 10%). That misses.", "Undoped oxides' gaps, mostly optical ones, in HSE06, the dielectric-dependent hybrid, r²SCAN+rVV10, PBEsol and the LDA: 18 values are off by a mean 8%, 6%, 29%, 42% and 40%, or with signs −2.6%, 3.0%, −29%, −42% and −40% (mark 10%); 11 changes are off by 38%, 20%, 38%, 48% and 43% of their mean size (mark 50%); the sign is right in 10, 11, 10, 9 and 10 of 11 (mark 80%). That passes.", "Undoped SrTiO₃ is slightly ferroelectric here in r²SCAN+rVV10 and PBEsol, but not in the LDA, so a change that undoes this can raise its permittivity. The real crystal isn't polar even when cold, because of its ions' quantum motion, which is left out here.", "A ferroelectric cell's permittivity is that of one frozen domain. So a dopant or strain that makes it more polar can lower it here, and yet raise it at room temperature, by bringing the Curie point nearer. No such permittivity has a check against measurements.", "A finer k-mesh moved a soft mode's force constant by up to 0.1 eV/Å² in rutile, anatase and SrTiO₃, which is about 3% of a permittivity of 100, and 30% of one of 1,000. Equivalent axes can differ by as much. Four cases were repeated whole on finer meshes, which moved their gaps by under 1%.", "In the first 63 repeats in Quantum ESPRESSO, with other potentials, PBEsol's 1/ε differed by a median 3%. Soft crystals differed more: KTaO₃'s permittivity was about 330 here and 2,500 there, and BaO's 109 and 75.", "A doped cell is one arrangement, and not an average over them. So the arrangement, and the cell's shape, can decide the sign of a change, and of a trend with the share.", "The learned potential slightly favours polar forms. Of the first 135 cells that were searched again from another seed, two ended lower, by 1 and 4 meV per formula unit. "], "doubts": ["Some of these results are doubtful; see the notes after them."], "static_permittivity_along_a_b_c": {"r²SCAN+rVV10": [125, 170], "PBEsol": [131, 160], "LDA": [104, 107]}, "optical_permittivity_along_a_b_c": {"PBEsol on the r²SCAN+rVV10 structure": [6.18, 6.23, 5.75], "PBEsol": [6.15, 6.19, 5.66], "LDA": [6.24, 6.29, 5.9]}, "normal to the film": {"static_permittivity's_numerical_range": {"r²SCAN+rVV10": [58.6, 78.6], "PBEsol": [48.6, 55.9], "LDA": [67.6, 73.4]}, "permittivity_between_fields_of_±1_MV_per_cm": {"r²SCAN+rVV10": 75.0, "PBEsol": 52.8, "LDA": 326}, "polarisation_gained_in_each_field_uC_per_cm2": {"r²SCAN+rVV10": [4.63, 8.47], "PBEsol": [3.94, 5.24], "LDA": [5.1, 52.5]}, "energy_stored_in_each_field_J_per_cm3": {"r²SCAN+rVV10": [2.2, 4.97], "PBEsol": [1.88, 2.79], "LDA": [2.4, 2.51]}}, "soft_mode_along_a_b_c_per_cm": {"r²SCAN+rVV10": [100, 42, 113], "PBEsol": [95, 38, 110], "LDA": [100, 91, 116]}, "its_share_of_the_ions'_permittivity": {"r²SCAN+rVV10": [0.21, 0.2, 0.22], "PBEsol": [0.24, 0.11, 0.18], "LDA": [0.18, 0.28, 0.19]}, "the_cell's_lowest_and_highest_optical_vibration_per_cm": {"PBEsol": [38, 829]}, "gap_eV": {"r²SCAN+rVV10": 2.58, "PBEsol": 2.18, "LDA": 2.17, "HSE06": 3.73, "dielectric-dependent hybrid": 3.69}, "dielectric-dependent_hybrid's_share_of_exact_exchange": 0.165, "space_group": {"r²SCAN+rVV10": "Pm, with a polar distortion", "PBEsol": "Pm, with a polar distortion", "LDA": "Pm, with a polar distortion"}, "a_b_c_A": {"r²SCAN+rVV10": [3.818, 3.818, 3.905], "PBEsol": [3.811, 3.811, 3.908], "LDA": [3.776, 3.776, 3.853]}, "angles_deg": {"r²SCAN+rVV10": [90.0, 90.0, 90.0], "PBEsol": [90.0, 90.0, 90.0], "LDA": [89.9, 90.0, 90.0]}, "volume_per_formula_unit_A3": {"r²SCAN+rVV10": 56.94, "PBEsol": 56.74, "LDA": 54.95}, "mean_polar_shift_of_Ti_along_a_b_c_A": {"r²SCAN+rVV10": [0.0, 0.006, 0.113], "PBEsol": [0.0, 0.009, 0.128], "LDA": [0.0, 0.011, 0.096]}, "mean_angle_at_the_anions_that_join_octahedra_deg": {"r²SCAN+rVV10": 161.1, "PBEsol": 160.3, "LDA": 159.7}, "as_a_film": {"normal_along_a_b_c": [0.0, 0.0, 1.0], "electrode's_a_A": {"r²SCAN+rVV10": [3.818], "PBEsol": [3.811], "LDA": [3.776]}, "strain_of_a_that_sets_the_plane_percent": {"r²SCAN+rVV10": [-1.27], "PBEsol": [-1.36], "LDA": [-1.21]}, "mean_stress_in_the_plane_GPa": {"r²SCAN+rVV10": -3.4, "PBEsol": -3.3, "LDA": -4.0}, "energy_over_the_stress-free_cell_meV_per_formula_unit": {"r²SCAN+rVV10": 20.6, "PBEsol": 22.7, "LDA": 20.0}}, "what_explains_them_in_r²SCAN+rVV10": {"by_element": {"Sr": {"mean_bond_A": 2.654, "shortest_bond_A": 2.461, "coordination": 10.1, "largest_shift_A": 0.12, "mean_PBEsol_born_charge_along_a_b_c_e": [2.52, 2.48, 2.59]}, "Ca": {"mean_bond_A": 2.519, "shortest_bond_A": 2.309, "coordination": 8.1, "largest_shift_A": 0.24, "mean_PBEsol_born_charge_along_a_b_c_e": [2.48, 2.61, 2.48]}, "Ti": {"mean_bond_A": 1.937, "shortest_bond_A": 1.856, "coordination": 5.8, "largest_shift_A": 0.12, "mean_PBEsol_born_charge_along_a_b_c_e": [7.01, 7.06, 6.14]}, "O": {"largest_shift_A": 0.4, "mean_PBEsol_born_charge_along_a_b_c_e": [-3.17, -3.2, -2.89]}}, "framework's_bonds": {"ideal": 48, "lost": 0, "new": 0}, "valence_edge": {"over_the_mean_potential_at_the_oxygen_cores_eV": 122.14, "elements'_shares": {"O": 0.97}}, "conduction_edge": {"over_the_mean_potential_at_the_oxygen_cores_eV": 124.72, "elements'_shares": {"Ti": 0.94}}}, "changes": {"from": "perovskite SrTiO₃ with 4 Ca for Sr in 8 formula units, with its cations in a quasi-random order, as a (001) film at 0% biaxial strain", "1000 over the static permittivity normal to the film": {"r²SCAN+rVV10": 10.1, "PBEsol": 13.9, "LDA": 6.5, "methods_agree_on_the_sign": "yes"}, "1000 over the mean static permittivity": {"r²SCAN+rVV10": 5.7, "PBEsol": 2.0, "LDA": 5.4, "methods_agree_on_the_sign": "yes"}, "the permittivity between fields of ±1 MV/cm normal to the film": {"r²SCAN+rVV10": -69.0, "PBEsol": -93.2, "LDA": 206.0, "methods_agree_on_the_sign": "no"}, "the gap, in eV": {"r²SCAN+rVV10": 0.13, "PBEsol": 0.07, "LDA": 0.09, "HSE06": 0.14, "dielectric-dependent hybrid": 0.12, "methods_agree_on_the_sign": "yes"}}, "r²SCAN+rVV10_structure": {"cell_A": [[7.637, 0.0, 0.0], [0.0, 7.637, 0.0], [0.0, 0.002, 7.81]], "fractional_positions": {"Sr": "0.0000 0.9967 0.9968; 0.0000 0.9859 0.5032; 0.0000 0.4883 0.5029; 0.5000 0.0137 0.0021", "Ca": "0.0000 0.4959 0.0085; 0.5000 0.0063 0.5137; 0.5000 0.5174 0.0196; 0.5000 0.5044 0.5071", "Ti": "0.2515 0.2491 0.2604; 0.2536 0.2559 0.7582; 0.2542 0.7505 0.2587; 0.2510 0.7457 0.7592; 0.7485 0.2491 0.2604; 0.7464 0.2559 0.7582; 0.7458 0.7505 0.2587; 0.7490 0.7457 0.7592", "O": "0.2867 0.2832 0.9946; 0.0000 0.2803 0.2160; 0.2274 0.9988 0.2201; 0.2192 0.2259 0.4949; 0.0000 0.2722 0.7816; 0.2422 0.0008 0.7690; 0.2197 0.7133 0.9949; 0.0000 0.7234 0.2750; 0.2858 0.4988 0.2748; 0.2877 0.7786 0.4943; 0.0000 0.7392 0.7180; 0.2667 0.5008 0.7090; 0.7133 0.2832 0.9946; 0.5000 0.2136 0.2811; 0.7726 0.9988 0.2201; 0.7808 0.2259 0.4949; 0.5000 0.2371 0.7079; 0.7578 0.0008 0.7690; 0.7803 0.7133 0.9949; 0.5000 0.7679 0.2064; 0.7142 0.4988 0.2748; 0.7123 0.7786 0.4943; 0.5000 0.7547 0.7841; 0.7333 0.5008 0.7090"}}, "notes_on_the_results": {"doubts": ["The dopants have one of several orientations to the film, the same at every strain. In the stress-free cell, PBEsol's permittivity is 127 normal to this plane, and 36.5 to 355 over the planes that are equivalent without dopants or distortions.", "In the LDA a field of 1 MV/cm seems to switch the cell to another polarisation or form, which may even lie slightly lower, so the permittivity between the fields includes that jump, and may not be reversible.", "In r²SCAN+rVV10 a field of 1 MV/cm polarises it over 50% more than its static permittivity would, so it's probably driven into or near another form, and may not come back.", "In r²SCAN+rVV10, PBEsol and the LDA the cell is polar, so its permittivity may be a frozen ferroelectric's, and far from that at room temperature."]}, "run_times": ["a search with the learned potential PET-MAD, 3 runs (20 to 40 atoms): 65 to 203 s each on 16 vCPUs (AMD EPYC, Intel Xeon).", "PBEsol relaxation in VASP, 8 runs (40 atoms): 224 to 489 s each on 32 vCPUs (AMD EPYC, Intel Xeon).", "PBEsol forces on displaced atoms in VASP, 13 runs (40 atoms): 858 to 2,114 s each on 32 vCPUs (AMD EPYC, Intel Xeon).", "PBEsol relaxation in VASP (20 atoms): 688 s on 16 vCPUs (AMD EPYC).", "r²SCAN+rVV10 relaxation in VASP, 2 runs (40 atoms): 1,274 to 1,574 s each on 32 vCPUs (AMD EPYC).", "PBEsol permittivity and Born charges by perturbation theory in VASP, 3 runs (40 atoms): 1,570 to 2,744 s each on 32 vCPUs (AMD EPYC, Intel Xeon).", "r²SCAN+rVV10 forces on displaced atoms in VASP, 9 runs (40 atoms): 904 to 1,454 s each on 32 vCPUs (AMD EPYC, Intel Xeon).", "r²SCAN+rVV10 relaxation in VASP (20 atoms): 1,562 s on 16 vCPUs (Intel Xeon).", "r²SCAN+rVV10 relaxation under constant forces in VASP, 3 runs (40 atoms): 1,380 to 2,217 s each on 32 vCPUs (AMD EPYC).", "r²SCAN+rVV10 levels on a fine mesh in VASP (40 atoms): 761 s on 32 vCPUs (AMD EPYC).", "PBEsol relaxation under constant forces in VASP, 2 runs (40 atoms): 375 to 450 s each on 32 vCPUs (AMD EPYC).", "PBEsol levels on a fine mesh in VASP, 3 runs (40 atoms): 485 to 540 s each on 32 vCPUs (AMD EPYC).", "LDA relaxation in VASP, 2 runs (40 atoms): 537 to 902 s each on 32 vCPUs (AMD EPYC).", "LDA forces on displaced atoms in VASP, 5 runs (40 atoms): 241 to 1,967 s each on 32 vCPUs (AMD EPYC).", "LDA relaxation in VASP (20 atoms): 1,064 s on 16 vCPUs (AMD EPYC).", "LDA permittivity and Born charges by perturbation theory in VASP (40 atoms): 1,762 s on 32 vCPUs (AMD EPYC).", "LDA relaxation under constant forces in VASP, 4 runs (40 atoms): 346 to 1,245 s each on 32 vCPUs (AMD EPYC).", "LDA levels on a fine mesh in VASP (40 atoms): 285 s on 32 vCPUs (Intel Xeon).", "HSE06 single point in VASP, 2 runs (40 atoms): 889 to 1,207 s each on 32 vCPUs (AMD EPYC).", "dielectric-dependent hybrid single point in VASP (40 atoms): 982 s on 32 vCPUs (AMD EPYC)."]}